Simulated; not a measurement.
{"formula": "Li4AsF", "space_group": "Cmc2_1", "property": "orbital make-up of the electronic states", "method": {"name": "r²SCAN, with Löwdin's projections of the states", "program": "our DFT code", "known_error": "In our tests on 61 crystals, our DFT code and VASP agreed within 0.05 eV on a centre and 1 point on a share nine times in ten, but another choice of orbitals often changes a share by 10 to 60% of itself, and typically moves a centre by 0.1 eV, or by 0.3 for an early metal's d and 0.7 for a metal's p."}, "notes": ["Our DFT code projects the states on free atoms' orbitals, made orthogonal by Löwdin's method, and our own script averages over energy, so counts and shares are approximate.", "A shell's centre is the mean energy of the middle 80% of its filled states, over all its element's atoms, and its marks are the means around their 10% and 90% points. Its count includes its share of the bonds, so a formally empty shell has one too.", "What a shell has below the lowest energy that is counted, as in the 2s bands of N, O and F, is left out, so its count can be short.", "Energies are from the valence-band top, and states are counted down to −12 eV, or −17 for As 4s. A shell may have gaps between its marks, so its centre is a mean and needn't be a level. Weight in a distant band can pull a mark far out, and the centre too.", "The shares of the highest filled and the lowest empty state are means over any states that are degenerate with them. Those within 0.3 eV can differ, since a flatter band nearby can outweigh that state.", "The remaining notes are on the crystal's structure and ground state.", "The gap in r²SCAN is typically 20 to 30% too narrow, by our tests."], "caution": "Some of these results are doubtful; see the notes after them.", "values": {"filled_shells": {"As 4s": {"electrons_per_atom": 1.7, "centre_eV": -9.58, "lower_mark_eV": -9.8, "upper_mark_eV": -8.6}, "As 4p": {"electrons_per_atom": 4.9, "centre_eV": -1.38, "lower_mark_eV": -2.3, "upper_mark_eV": -0.6}, "F 2p": {"electrons_per_atom": 5.8, "centre_eV": -7.03, "lower_mark_eV": -7.2, "upper_mark_eV": -6.9}}, "shares_within_0.3_eV_of_the_valence_band_top_percent": {"As 4p": 94, "F 2p": 1, "the rest": 4}, "shares_within_0.3_eV_of_the_conduction_band_bottom_percent": {"As 4p": 3, "As 4s": 2, "F 2p": 1, "the rest": 94}, "shares_of_the_highest_filled_state_percent": {"As 4p": 97, "the rest": 3}, "shares_of_the_lowest_empty_state_percent": {"As 4p": 3, "the rest": 97}}, "structure": {"cell": {"a": 4.317, "b": 13.505, "c": 5.404}, "sites": [["Li", "4a", 0, 0.0322, 0], ["Li", "4a", 0, 0.1779, 0.4019], ["Li", "4a", 0, 0.2017, 0.8941], ["Li", "4a", 0, 0.4272, 0.1644], ["As", "4a", 0, 0.3638, 0.6492], ["F", "4a", 0, 0.0864, 0.6712]], "relaxed_in": "r²SCAN", "starting_structure": "a calculated one from the Alexandria database"}, "ground_state": {"method": "r²SCAN", "program": "our DFT code", "energy_above_hull_meV_per_atom": 55, "magnetic_order": "none"}, "notes_on_the_results": {"notes": ["The rest of the states lies in shells that aren't named, such as most elements' outer s, or in no orbital, as between the atoms. At the conduction-band bottom it is so large that the named shells are a poor description. Most metals' empty p shells aren't projected on, so their neighbours' counts and shares take in part of that weight."]}, "run_times": {"this_property": ["Our DFT code, r²SCAN single point with density of states (12 atoms, 180 k-points, 1,960-point k-mesh for the density of states): 16 s on 16 vCPUs (AMD EPYC)."]}}